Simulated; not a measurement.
{"formula": "Ta3Nb2W3", "space_group": "Immm", "property": "Bader charges", "method": {"name": "r²SCAN, with Bader's analysis of the density", "program": "our DFT code", "known_error": "In our tests on over 100 crystals, our DFT code's and VASP's mean charges of an element differed by 0.01 e in the median, and by about 0.3 e at most, in perchlorates, where our DFT code's match a calculation with all the electrons."}, "notes": ["Sites are numbered by element in the order of the structure's list, and are given only where an element's atoms differ by 0.05 e or more.", "A Bader charge is not an oxidation state: in a salt it's usually smaller, and in an alloy it also counts how the atoms share the space.", "Our own script averages the atoms' charges, and gives any maximum of the density on a bond between two like atoms of a non-metal or metalloid to those atoms.", "Electrons between the atoms, as in an electride, count as an atom's unless the density has a maximum there.", "The values leave out spin–orbit coupling."], "values": {"mean_charges_e": {"Ta": 0.37, "Nb": 0.45, "W": -0.66}, "charges_of_unlike_sites_e": {"Ta1": 0.45, "Ta2": 0.32, "W1": -0.54, "W2": -0.73}, "mean_basin_volumes_Å3": {"Ta": 16.0, "Nb": 15.4, "W": 19.3}}, "structure": {"cell": {"a": 4.538, "b": 4.639, "c": 12.979}, "sites": [["Ta", "2a", 0, 0, 0], ["Ta", "4j", 0.5, 0, 0.3778], ["Nb", "4i", 0, 0, 0.2487], ["W", "2c", 0.5, 0.5, 0], ["W", "4j", 0.5, 0, 0.1244]], "relaxed_in": "r²SCAN", "starting_structure": "a calculated one from the Alexandria database"}, "ground_state": {"method": "r²SCAN", "program": "our DFT code", "energy_above_hull_meV_per_atom": 40, "magnetic_order": "none"}, "run_times": {"this_property": ["Our DFT code, r²SCAN single point with Bader charges (8 atoms, 768 k-points): 58 s on 4 vCPUs (AMD EPYC)."]}}